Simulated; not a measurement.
{"formula": "Ti4MnSb2", "space_group": "I4/mcm", "property": "Mössbauer parameters", "of": {"nucleus": "121Sb"}, "method": {"name": "r²SCAN", "program": "dft", "known_error": "In our tests its isomer shifts missed 16 measured ones by 0.5 mm/s on average, and its quadrupole couplings missed 83 measured ones of various elements, three of them Sb's, by 10% in the median."}, "notes": ["The parameters are for atoms at rest. Velocities are for the γ ray of 37.13 keV. The coupling is eQVzz, for the ground level's tabulated quadrupole moment Q of −543 mb (Stone, IAEA, INDC(NDS)-0833, 2021).", "The hyperfine field rests on the calculated magnetic order, leaves out its orbital and dipolar parts, and isn't given as a value. At Sb in Pd₂MnSb it was 15% too large (Phys. Rev. C 13, OSTI 7362589).", "The isomer shift is against InSb, from the density at the nucleus by a straight line that is fitted to the measured shifts of 16 sites. In our tests that line put InSb itself at +0.47 mm/s, and not at zero. How well it ranks similar crystals hasn't been tested.", "Spin–orbit coupling is left out, which can move the gradients at and beside Sb. In our tests it moved some heavy elements' by next to nothing, and Bi's in Bi₂Se₃ by over half.", "The gradients are those of the magnetic state, whose order, uneven filling of the orbitals or slight distortion can give a site a gradient or an asymmetry that the structure's symmetry forbids.", "The remaining notes are on the crystal's structure and ground state.", "r²SCAN can give a metal moments that are too large, or that the real one lacks, and can choose the wrong order."], "structure": {"cell": {"a": 10.359, "c": 4.985}, "sites": [["Ti", "16k", 0.0826, 0.2022, 0], ["Mn", "4a", 0, 0, 0.25], ["Sb", "8h", 0.1448, 0.6448, 0]], "relaxed_in": "r²SCAN", "starting_structure": "a calculated one, made by putting other elements into a structure from the Materials Project or the Crystallography Open Database and relaxing it with the learned potential PET-OMat"}, "values": {"sites": {"Sb": {"isomer_shift_mm_per_s": 1.12, "quadrupole_coupling_mm_per_s": -4.01, "Vzz_1e21_V_per_m2": 9.15, "asymmetry": 0.1, "Vzz_axis": "along c", "contact_hyperfine_field_T": null}}}, "ground_state": {"method": "r²SCAN", "program": "dft", "energy_above_hull_meV_per_atom": 24, "magnetic_order": "ferrimagnetic"}, "notes_on_the_results": {"notes": ["At Sb the calculation gives a contact hyperfine field of size 9.5 T.", "By Löwdin's projections, Sb's valence shell holds 1.63 s and 3.93 p electrons, of which the p orbital along the axis of Vzz holds 1.30 electrons, and the two across it 1.32 each on average. These counts move charge from anions to cations, so they compare only between sites with like neighbours, and to about 0.03 electron. In our tests an imbalance of under 0.2 electron followed the gradient poorly. In a few test crystals an s electron was worth about −19 mm/s of shift, and a p electron +1."]}, "run_times": {"this_property": ["r²SCAN single point with electric field gradients, 2 runs (14 atoms, spin-polarised): 37 s (320 k-points) and 48 s (648 k-points) on 16 vCPUs (AMD EPYC).", "r²SCAN single point (14 atoms, 320 k-points, spin-polarised): 49 s on 16 vCPUs (AMD EPYC).", "Together these used 36 vCPU-minutes."]}}